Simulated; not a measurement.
{"formula": "Rb3TiCl6", "space_group": "P-1", "property": "band gap", "method": {"name": "HSE06, without phonons or spin–orbit coupling", "program": "dft", "known_error": "In our tests on 44 magnetic insulators of 3d metals, HSE06 missed the measured gap, mostly an edge of absorption, by 0.7 eV on average, and was usually too wide."}, "notes": ["Excitations within a partly filled d shell can absorb light far below this gap.", "Coordinates of k are in the reciprocal axes of the conventional cell.", "The remaining notes are on the crystal's structure and ground state.", "r²SCAN+U+rVV10 can choose the wrong magnetic order, or give one to a crystal that really has none.", "A U can give moments to a compound with one d electron that really has none, as it does the metal SrVO₃, and VO₂, whose ions really pair.", "With a U, an order of the d orbitals can distort a crystal far more than it really does."], "caution": "The crystal's structure or ground state is in some doubt; see the notes after the results.", "values": {"band_gap_eV": 2.83, "gap_type": "direct", "valence_top_at": "zone-boundary point k = (0.5, 0, 0)", "conduction_bottom_at": "zone-boundary point k = (0.5, 0, 0)", "least_direct_gap_eV": 2.83, "sizes_of_the_largest_moments_within_atomic_spheres_μB": {"Ti": 0.82}}, "structure": {"cell": {"a": 7.049, "b": 7.26, "c": 7.861, "alpha": 92.9, "beta": 116.49, "gamma": 116.16}, "sites": [["Rb", "1a", 0, 0, 0], ["Rb", "2i", 0.4659, 0.2279, 0.7315], ["Ti", "1g", 0, 0.5, 0.5], ["Cl", "2i", 0.0751, 0.7904, 0.3443], ["Cl", "2i", 0.1635, 0.3643, 0.3526], ["Cl", "2i", 0.4165, 0.733, 0.8028]], "relaxed_in": "r²SCAN+U+rVV10 (U = 1.4 eV on Ti)", "starting_structure": "a calculated one from the Alexandria database"}, "ground_state": {"method": "r²SCAN+U+rVV10", "program": "dft", "energy_above_hull_meV_per_atom": 12, "band_gap_eV": 1.84, "magnetic_order": "ferromagnetic", "kind_of_order_is_decided_in_this_method": false}, "notes_on_the_results": {"notes": ["Both edges belong to the majority spin.", "The remaining notes are on the crystal's structure and ground state.", "The crystal's relaxation moved far from the starting structure.", "The crystal's relaxation began in space group R-3 with 10 atoms in the primitive cell, and didn't keep that symmetry.", "Another structure of this formula, one from Alexandria in space group P2_1/c, lies 5 meV per atom below the crystal.", "The magnetic order is undecided, since the lowest states are too close to rank with confidence. The spins lie 7.0 Å or more apart and hardly couple, so they would be paramagnetic at all but the lowest temperatures.", "The gap depends on the order: in r²SCAN+U+rVV10 and on the same k-points, another state, with opposed spins and no net moment, has a gap that is 0.06 eV wider."]}, "run_times": {"this_property": ["HSE06 single point with band energies (10 atoms, 3×3×3 k-mesh, bands at 8 k-points, spin-polarised): 69 s on 16 vCPUs (Intel Xeon)."]}}